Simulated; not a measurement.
{"formula": "LaRu4P12", "space_group": "Im-3", "property": "the elastic constants, and the bulk, shear and Young's moduli", "method": {"name": "small strains, starting from the crystal as relaxed in optB88-vdW", "program": "VASP 6.6.1", "run_in": "optB88-vdW", "as_run": ["VASP strained the relaxed crystal, in optB88-vdW."], "in_general": "The cell is strained slightly along each independent direction, its atoms are relaxed, and the elastic constants are read from the stresses, in the ground state's own method and magnetic order. The moduli are Hill's means for a dense polycrystal at 0 K. They say how a perfect crystal gives at first, and nothing of when it yields or breaks. Our DFT code, VASP or ABINIT gives the forces and stresses, and our own scripts fit the constants to them. Outside our DFT code they also relax the atoms, and they correct VASP's stress for its cutoff."}, "notes": ["VASP strained the relaxed crystal, in optB88-vdW."], "values": {"bulk_modulus_in_GPa": 157, "shear_modulus_in_GPa": 99, "Young's_modulus_in_GPa": 246}, "structure": {"cell": {"a": 8.144}, "sites": [["La", "2a", 0, 0, 0], ["Ru", "8c", 0.25, 0.25, 0.25], ["P", "24g", 0, 0.144, 0.3575]], "relaxed_in": "optB88-vdW", "starting_structure": "a calculated one from the Materials Project"}, "notes_on_the_results": {"notes": ["Elastic constants in GPa (atoms relaxed under strains of about 2%): C₁₁ = 287, C₁₂ = 92.2, C₄₄ = 101.", "A polycrystal, by Hill's mean: bulk modulus 157 GPa, shear modulus 99.5 GPa, Young's modulus 246 GPa, Poisson's ratio 0.24."]}, "run_times": {"this_calculation": ["The learned potential PET-OMat, finite-difference Hessian to precondition DFT's relaxation, 2 runs (17 atoms): 11 to 12 s each on 4 vCPUs (AMD EPYC).", "VASP, optB88-vdW relaxation in a fixed cell for the elastic constants, 2 runs (17 atoms, 8×8×8 k-mesh, 3 steps): 12 to 15 min each on 32 vCPUs (AMD EPYC).", "Together these used 14 vCPU-hours."]}}